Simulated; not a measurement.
{"formula": "Sc4AgGa2Al", "space_group": "R-3m", "property": "optical response and colour of a metal", "method": {"name": "r²SCAN", "program": "dft", "known_error": "In our tests on 21 metals, its reflectance near 633 nm missed the measured one by 4 percentage points in the median, but by 19 to 28 in copper, TiN and AuAl₂, and in an earlier test by 38 in VN."}, "notes": ["The spectrum is that of independent particles, without local fields or spin–orbit coupling. The free electrons' damping isn't calculated, but taken as 0.1 eV. The transitions between bands are smeared by 0.1 eV, and their lifetimes, which would smooth peaks and dips, are left out.", "A reflectance is a flat surface's at normal incidence, and the colour is that of its mirror reflection in daylight. They and ε are means over polarisations. The film is free-standing and has that mean ε, and the sunlight is AM1.5G. The sphere is far smaller than the wavelength, and a value for a range is a mean over photon energy.", "The lowest plasmon is taken as the first energy at which ε₁ rises through zero with an ε₂ under 2, or under 5 if that zero is sharp. The strongest peak of energy loss can lie far higher. Over 8 eV ε₁ often grazes zero, so the plasmon can be many eV wide, and another zero could have counted. Its energy hasn't been tested against measurement."], "values": {"unscreened_plasma_energy_of_free_electrons_eV": 3.11, "least_unscreened_plasma_energy_over_polarisations_eV": 3.02, "polarisation_of_plasmon_and_onset": "none, as they are those of the mean ε", "lowest_plasmon_eV": 13.51, "interband_onset_eV": null, "reflectance_percent": {"450 nm": 50, "550 nm": 53, "633 nm": 55, "650 nm": 55}, "permittivity_at_633_nm": {"ε1": 0.64, "ε2": 23}, "interband_ε2": {"0.5 eV": 22, "0.75 eV": 15, "1 eV": 21, "1.25 eV": 25, "1.5 eV": 28, "2 eV": 22, "3 eV": 14, "5 eV": 7.6}, "colour_CIELAB": {"L*": 78, "a*": 2, "b*": 3, "C*": 3}, "sunlight_absorbed_by_an_opaque_piece_percent": 47, "daylight_through_a_10_nm_film_percent": 24, "width_of_hyperbolic_range_eV": 0.0, "absorption_of_a_small_sphere_in_water_um2_per_um3": {"400 to 700 nm": 15, "700 to 1350 nm": 4.3}, "mean_interband_ε2_from_800_to_2500_nm": 22}, "structure": {"cell": {"a": 4.765, "c": 23.43}, "sites": [["Sc", "6c", 0, 0, 0.1246], ["Sc", "6c", 0, 0, 0.375], ["Ag", "3a", 0, 0, 0], ["Ga", "6c", 0, 0, 0.2515], ["Al", "3b", 0, 0, 0.5]], "relaxed_in": "r²SCAN", "starting_structure": "a calculated one from the Alexandria database"}, "ground_state": {"method": "r²SCAN", "program": "dft", "energy_above_hull_meV_per_atom": 52, "magnetic_order": "none"}, "notes_on_the_results": {"notes": ["The free electrons' plasma energy is 3.11 eV (3.0 across c and 3.3 along c). The mean ε₁ first rises through zero at 0.71 eV, but with an ε₂ of 17 that is too damped to count as a plasmon. The lowest zero that is sharp, or has little loss, is the plasmon at 13.51 eV.", "Up to 8 eV, the mean ε₂ of the transitions between bands has local peaks of 28 at 1.5 eV and 10 at 5.7 eV. It is already over 1 at 0.3 eV, the lowest energy that is looked at, so no onset is given. A clear window, in which it stays under 1 just above the plasmon, is looked for only where the plasmon lies under 5 eV.", "At 633 nm, by axis, ε is 1.3 + 23i across c and −0.63 + 24i along c. Depending on the polarisation, it reflects 55% across c and 57% along c, a contrast of 2 points.", "The absorption of a small sphere of it in water has no strong, clear peak between 0.5 and 5 eV, but rises to 57 μm² per μm³ by 5 eV. The sphere's plasmon needs ε₁ near −3.5 and a small ε₂.", "From 1.94 eV to 2.22 eV, ε₁ is negative for one polarisation and positive for another, and that is the widest of several such stretches. But to count as hyperbolic it has to be larger in size than ε₂ in both, and no such range is 0.05 eV wide. Within that stretch it comes nearest at 1.98 eV, where ε is 1.0 + 22i across c and −1.1 + 23i along c."]}, "run_times": {"this_property": ["r²SCAN single point with independent-particle optics (8 atoms, 500 k-points, 112 bands, k·p interpolation between the k-points): 62 s on 4 vCPUs (AMD EPYC)."]}}